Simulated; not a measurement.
{"formula": "Ca3SeS2", "space_group": "P-3m1", "property": "point defect", "of": {"defect": "Li on Ca's site", "site": ["Ca", "2d", "1/3", "2/3", 0.3255]}, "method": {"name": "r²SCAN supercell at one k-point, searched from several starting structures in PBEsol, corrected for its size, and set against HSE06's band edges", "program": "VASP 6.6.1, with our DFT code for the band edges and the permittivity, and pydefect 0.10.1 for the correction", "known_error": "Twenty-four acceptors' levels were 0.26 eV from measured ones on average, and mostly too deep, and localised holes were up to 0.8 eV too deep; formation energies were 0.5 eV off for Schottky and Frenkel pairs, nearly all in halides, and a like calculation of neutral oxygen vacancies was 0.8 eV off."}, "notes": ["Charges from +1 to −1 were calculated, in a supercell of 54 atoms whose images lie 12.2 Å apart. There, at one mean-value k-point, away from Γ, VASP relaxed eleven defect structures with PBEsol, and then, with r²SCAN, the best at each charge that the defect held. A relaxation stops, often at its first step in the second functional, once it is predicted to gain under 4 meV more in the first or 8 meV in the second, and that gain is counted. One that runs out of steps may have up to 50 meV left. The size correction (after Kumagai and Oba) uses a static permittivity of 10.9 to 11.0 by axis. Of two sites it is on the one that is lowest at a charge of −1, by 0.01 eV in PBEsol. Its other charges were started only there, and on another site its levels may differ.", "The remaining notes are on the crystal's structure and ground state.", "The gap in r²SCAN is typically 20 to 30% too narrow, by our tests."], "caution": "Some of these results are doubtful; see the notes after them.", "values": {"host_band_gap_eV": 3.11, "stable_charges": [0, -1], "further_charges_may_be_stable": true, "transition_levels": [{"charges": "0/-1", "above_valence_band_eV": 0.62, "below_conduction_band_eV": 2.48}], "formation_energy_with_fermi_level_at_valence_band_top_eV": {"+1": null, "0": 1.04, "-1": 1.67}, "formation_energy_with_fermi_level_in_mid_gap_eV": 0.11, "growth_for_these_energies": {"favours_the_defect": "most", "chemical_potentials_from_elements_at_0_K_eV": {"Li": -2.14, "Ca": -4.65}, "in_equilibrium_with": ["the phases into which the crystal would decompose, in its place", "elemental Se", "solid CaSe from the Materials Project", "solid Li₂Se from the Materials Project"]}, "unpaired_electrons": {"0": 1, "-1": 0}, "capture_of_a_carrier": {"charge_before": 0, "captures": "electron", "zero_phonon_line_eV": 2.48, "relaxation_energy_eV": 0.45, "mean_phonon_energy_meV": 30, "huang_rhys_factor": 15.2, "classical_barrier_to_nonradiative_capture_eV": 2.3, "emission_peak_if_radiative_eV": 2.03, "emission_width_at_300_K_eV": 0.38}}, "structure": {"cell": {"a": 4.083, "c": 10.008}, "sites": [["Ca", "1a", 0, 0, 0], ["Ca", "2d", "1/3", "2/3", 0.3255], ["Se", "1b", 0, 0, 0.5], ["S", "2d", "1/3", "2/3", 0.8372]], "relaxed_in": "r²SCAN", "starting_structure": "a calculated one from the Open Quantum Materials Database"}, "ground_state": {"method": "r²SCAN", "program": "our DFT code", "energy_above_hull_meV_per_atom": 7, "magnetic_order": "none"}, "notes_on_the_results": {"notes": ["Aligned by the mean electrostatic potential, HSE06's valence-band top lies 0.34 eV below r²SCAN's, and its conduction-band bottom 0.21 eV above r²SCAN's, whose gap is 2.57 eV with the supercell's settings. Unless it is said below, a deep level stays put while those edges move, so its depth changes by that edge's shift.", "At the level (0/−1) the hole is localised on a single Se (one with 5 Ca and 1 Li neighbours), though it is at the point of spreading. Its energy is taken from the orbital that it empties, in the distorted cell with that orbital filled, since r²SCAN would spread it out, and moves with the valence-band top from r²SCAN to HSE06. It isn't known whether the defect can turn positive, since no starting structure put a second hole into the first one's distortion.", "At a charge of −1, it has 3 S at 2.90 Å and 3 Se at 2.92 Å, where Ca had 3 S at 2.86 Å and 3 Se at 2.93 Å. At a charge of 0 the defect has the localised hole. 46% of its orbital is on one Se, with 33% in all on three more Se nearby. The first Se's 5 bonds to Ca, of 2.91 Å, lengthen by between 0.05 and 0.14 Å, and its bond to Li, of 2.92 Å, lengthens by 0.23 Å.", "These energies put the crystal 7 meV per atom above its competing phases of other formulas, which is within the functional's error, so it is taken as level with them, which narrows the chemical potentials' range or fixes them.", "At a charge of 0 the defect can capture an electron from the conduction-band bottom, which frees 2.48 eV. The atoms then move, by 1.8 amu^½ Å in mass-weighted distance, and give 0.45 eV to phonons, so the emission peaks at 2.03 eV. Of that relaxation, 0.20 eV is the correction for the cell's size, mostly for the ions' polarisation beyond it. The motion and its forces are only those within the cell. By the forces that set off that motion, the phonons' mean energy is 30 meV, and so the Huang–Rhys factor is 15. That makes the band 0.27 eV wide at half its height in the cold, and 0.38 eV at 300 K. The two states' parabolas cross 2.3 eV up, which is the classical barrier to capture without light. Any error in HSE06's gap passes into these energies. For the capture's relaxation, the trapped hole's structure was relaxed again, with a looser limit on the hole's spread, until its atoms came to rest. It then has 67% of its orbital on its two leading atoms, and is bound 0.01 eV less deeply. Its level and structure as given here, and the energy that is freed, are from before that last step. Stiff modes rule the phonons' mean energy, so the Huang–Rhys factor is a lower bound. In our tests in GaN, this method's emission peaks were 0.15 to 0.9 eV too low.", "With the Fermi level less than 1.44 eV below the conduction-band bottom its energy is below zero, so it would form until it had pushed the Fermi level back.", "Only the nearest neighbours are listed, so longer bonds may be left out. HSE06 often makes so wide a gap too narrow, by a few tenths of an eV or, in the widest, by over 2 eV, so levels may lie further from one edge or both than is given, and one just inside the true gap may be missed. The edges' error also passes into the formation energies of charged states, and of those with a shallow or localised carrier.", "With two or more holes, this defect may have a lower structure than the search found, since the atoms around it can then bond or move in more ways than were tried. So the values that this is likeliest to change aren't given, and the others are for the structures that were found."]}, "run_times": {"this_property": ["Our DFT code, r²SCAN single point (6 atoms, 72 k-points): 5 s on 4 vCPUs (Intel Xeon).", "Our DFT code, HSE06 single point (6 atoms, 72 k-points): 17 s on 16 vCPUs (AMD EPYC).", "Our DFT code, r²SCAN single point with band energies (6 atoms, 144 k-points, bands at 4 k-points): 5 s on 4 vCPUs (Intel Xeon).", "Our DFT code, r²SCAN DFPT Γ-point phonons, permittivity and Born charges with their ground state (6 atoms, 72 k-points, further k-points of its own for the field's response): 41 s on 4 vCPUs (Intel Xeon).", "pydefect, finite-size charge corrections, 16 runs: 2 to 3 s each on 4 vCPUs, summing to 33 s.", "Its runs, timed or not, include those on the perfect crystal, and any on an element, but not those behind its hull of competing phases."]}}